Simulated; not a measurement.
{"formula": "TaIrPd", "space_group": "Cmcm", "property": "relaxed structure and formation energy", "method": {"name": "r²SCAN", "program": "dft", "known_error": "On alloys and other crystals with few anions or none in our tests, it missed measured formation enthalpies by 0.05 eV per atom and volumes by 1.5% on average. Its competing phases and elements may have used any of our builds. Put on one zero, their energies agreed within 0.13 meV per atom in nine of ten, but about one magnetic run in fifty ended in another state."}, "notes": ["A learned potential took the relaxation's first steps, and DFT finished it. No distortion of lower symmetry was looked for, except any that an order of spins or orbitals brings, so the crystal may be unstable against one.", "The values with spin–orbit coupling rest on a further run, with no atom moved. All the others leave it out.", "The hull is built from a list of measured and predicted phases of these elements, in the same method. Most of those were relaxed by a learned potential and then loosely by DFT, which in a few left the potential's cell as it was.", "In our tests the cohesive energies of 22 transition metals missed by 0.4 eV per atom on average, and a compound carries its elements' errors in proportion.", "The states at the Fermi level are averaged over about 0.1 eV.", "The formation energy is relative to bcc Ta, fcc Ir and fcc Pd (ferromagnetic in r²SCAN, unlike the real metal; the moments lower that metal by about 10 meV per Pd atom).", "Our list of phases has no other structure of this formula, so none was compared."], "caution": "Some of these results are doubtful; see the notes after them.", "values": {"formation_energy_eV_per_atom": -0.577, "energy_above_hull_meV_per_atom": 22, "cohesive_energy_eV_per_atom": 6.97, "band_gap_eV": 0.0, "states_at_fermi_level_per_eV_per_atom": 0.32, "unenhanced_sommerfeld_coefficient_mJ_per_K2_per_mol_of_atoms": 0.76, "density_g_per_cm3": 17.12, "volume_Å3_per_atom": 15.5, "magnetic_order": "none", "formation_energy_with_spin_orbit_eV_per_atom": -0.582, "band_gap_with_spin_orbit_eV": 0.0, "states_at_fermi_level_with_spin_orbit_per_eV_per_atom": 0.33, "dimensions_of_bonding": 3, "is_polar": false, "nearest_neighbours_Å": {"Pd–Pd": 2.71, "Ta–Ir": 2.72}, "neighbours": {"Ta": "6 Ir (4 at 2.72 and 2 at 2.76 Å), 4 Pd (2 at 2.77 and 2 at 2.86 Å) and 2 Ta at 2.99 Å [anticuboctahedron]", "Ir": "6 Ta (4 at 2.72 and 2 at 2.76 Å), 4 Ir (2 at 2.81 and 2 at 2.99 Å) and 2 Pd at 2.83 Å [anticuboctahedron]", "Pd": "6 Pd (4 at 2.71 and 2 at 2.99 Å), 4 Ta (2 at 2.77 and 2 at 2.86 Å) and 2 Ir at 2.83 Å [anticuboctahedron]"}, "lowest_mixture_of_other_formulas": [{"formula": "TaPd3", "space_group": "I4/mmm", "share_of_atoms": 0.444, "formation_energy_eV_per_atom": -0.481, "structure_is_from": "the Materials Project"}, {"formula": "TaIr2", "space_group": "I4_1/amd", "share_of_atoms": 0.333, "formation_energy_eV_per_atom": -0.723, "structure_is_from": "our own calculations"}, {"formula": "TaIr", "space_group": "Cmcm", "share_of_atoms": 0.222, "formation_energy_eV_per_atom": -0.652, "structure_is_by_analogy": true}], "energy_above_that_mixture_meV_per_atom": 22}, "structure": {"cell": {"a": 2.991, "b": 14.124, "c": 4.403}, "sites": [["Ta", "4c", 0, 0.1027, 0.25], ["Ir", "4c", 0, 0.4384, 0.25], ["Pd", "4c", 0, 0.7679, 0.25]], "relaxed_in": "r²SCAN", "before_relaxation": {"source": "a calculated one from the Alexandria database", "space_group": "Cmcm", "cell": {"a": 3.576, "b": 12.978, "c": 4.108}, "sites": [["Ta", "4c", 0, 0.0944, 0.25], ["Ir", "4c", 0, 0.4275, 0.25], ["Pd", "4c", 0, 0.7549, 0.25]]}}, "notes_on_the_results": {"notes": ["The crystal's relaxation moved far from the starting structure.", "The TaIr in the mixture lies 11 meV per atom below a measured form, which is in space group Pmma (COD 1523600).", "No lower state came from starting with parallel spins."]}, "run_times": {"relaxation_and_ground_state": ["The learned potential PET-MAD, first guess at the structure, which DFT may not use (6 atoms): 12 s on 4 vCPUs (Intel Xeon).", "r²SCAN single point, 5 runs (6 atoms): from 10 s (360 k-points, light settings) to 17 s (960 k-points) on 4 vCPUs (AMD EPYC), summing to 68 s.", "r²SCAN relaxation, 2 runs (6 atoms, 450 k-points): 14 s (2 steps) and 38 s (13 steps) on 4 vCPUs (AMD EPYC).", "r²SCAN single point with band energies (6 atoms, 480 k-points, bands at 412 k-points): 10 s on 16 vCPUs (AMD EPYC).", "r²SCAN single point with density of states (6 atoms, 200 k-points, 1,600-point k-mesh for the density of states): 21 s on 4 vCPUs (AMD EPYC).", "r²SCAN+SOC single point with density of states (6 atoms, 200 k-points, 1,600-point k-mesh for the density of states): 19 s on 16 vCPUs (AMD EPYC).", "Together these used 18 vCPU-minutes."]}}